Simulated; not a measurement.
{"formula": "Sc4Cu3Zn", "space_group": "Pmmm", "property": "electric field gradients and quadrupole couplings", "method": {"name": "r²SCAN", "program": "dft", "known_error": "In our tests on 74 crystals, 83 quadrupole couplings of various elements lay typically 10% from the measured ones, and within 25% four times in five, though small ones can be far off."}, "notes": ["The gradients are for atoms at rest. Vzz is the tensor's principal value of largest size. A coupling is the size of eQVzz/h, for the isotope's tabulated quadrupole moment Q (Stone, IAEA, INDC(NDS)-0833, 2021). A site's number counts its element's sites in the structure's order."], "caution": "Some of these results are doubtful; see the notes after them.", "values": {"sites": {"Sc1": {"Vzz_1e21_V_per_m2": -0.12, "asymmetry": 0.51, "isotope": "45Sc", "quadrupole_coupling_size_MHz": 0.638, "highest_NQR_line_MHz": 0.133}, "Sc2": {"Vzz_1e21_V_per_m2": 0.34, "asymmetry": 0.62, "isotope": "45Sc", "quadrupole_coupling_size_MHz": 1.82, "highest_NQR_line_MHz": 0.374}, "Sc3": {"Vzz_1e21_V_per_m2": -0.11, "asymmetry": 0.57, "isotope": "45Sc", "quadrupole_coupling_size_MHz": 0.587, "highest_NQR_line_MHz": 0.122}, "Cu1": {"Vzz_1e21_V_per_m2": 0.72, "asymmetry": 0.21, "Vzz_axis": "along c", "isotope": "63Cu", "quadrupole_coupling_size_MHz": 3.83, "highest_NQR_line_MHz": 1.93}, "Cu2": {"Vzz_1e21_V_per_m2": 0.4, "asymmetry": 0.16, "Vzz_axis": "along a", "isotope": "63Cu", "quadrupole_coupling_size_MHz": 2.1, "highest_NQR_line_MHz": 1.06}, "Zn": {"Vzz_1e21_V_per_m2": 0.11, "asymmetry": 0.82, "isotope": "67Zn", "quadrupole_coupling_size_MHz": 0.324, "highest_NQR_line_MHz": 0.088}}}, "structure": {"cell": {"a": 3.261, "b": 4.614, "c": 9.216}, "sites": [["Sc", "1a", 0, 0, 0], ["Sc", "1c", 0, 0, 0.5], ["Sc", "2r", 0, 0.5, 0.2443], ["Cu", "1f", 0.5, 0.5, 0], ["Cu", "2s", 0.5, 0, 0.2526], ["Zn", "1h", 0.5, 0.5, 0.5]], "relaxed_in": "r²SCAN", "starting_structure": "a calculated one from the Alexandria database"}, "ground_state": {"method": "r²SCAN", "program": "dft", "energy_above_hull_meV_per_atom": 5, "magnetic_order": "none"}, "notes_on_the_results": {"notes": ["By Löwdin's projections, Cu1's d orbitals hold 9.68 electrons, and dxy + dx²−y² − (dxz + dyz)/2 − dz² is 0.00, with z along the axis of Vzz; Cu2's d orbitals hold 9.69 electrons, and dxy + dx²−y² − (dxz + dyz)/2 − dz² is 0.00, with z along the axis of Vzz. These counts move charge from anions to cations, so they compare only between sites with like neighbours, and to about 0.03 electron. A positive imbalance makes Vzz more positive, but uneven p orbitals, which aren't counted, often outweigh it.", "At Sc1, Sc2, Sc3 and Zn, a coarser mesh of k-points may change the gradient by up to a quarter, or by 0.04 × 10²¹ V/m² where it is small.", "Where the asymmetry is near 1, Vzz's sign and axis say little."]}, "run_times": {"this_property": ["r²SCAN single point with electric field gradients, 2 runs (8 atoms): 16 s (1,300 k-points) and 29 s (2,808 k-points) on 16 vCPUs (AMD EPYC).", "r²SCAN single point (8 atoms, 616 k-points): 37 s on 4 vCPUs (AMD EPYC).", "Together these used 14 vCPU-minutes."]}}